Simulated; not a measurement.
{"material": "Ni(111) on BeAl₂O₄(101) (olivine structure)", "family": "metal films on oxides and halides", "design": {"metal": "Ni(111)", "substrate": "BeAl2O4(101)"}, "interface": "Ni(111) on BeAl₂O₄(101) (olivine structure)", "metal_structure": "fcc", "model": "A clean film on a clean face, at 0 K. It is strained to a common cell with at least six of its atoms to a layer, and never to a smaller one or a multiple of that, even where the two lattices match, so it usually meets the face at many different sites. The work of adhesion is the work to part them, or twice the metal's surface energy if that is less. The contact angle follows from it by the Young–Dupré equation.", "method": "r²SCAN+rVV10 with PAW at 450 eV, in the DFT code. The learned potential PET-MAD searched for the face's reconstruction and the film's placing, and DFT relaxed the lowest that it found, with the ceramic's lower half held and the film's outer layers rigid. There is no dipole correction. Each material's crystal and surface energy, and an insulator's band edges, were calculated once beforehand, and aren't among this design's timed runs.", "check_against_measurements": {"summary": "The work of adhesion was compared with published wetting, mostly read at second hand (Harding 1970, Ogino 1973, Li 1992, Gladkikh 2015, and others). Nearly all is of liquid drops, whose works were divided by 0.78, the median ratio of the liquids' measured tensions to the calculated surface energies. On 46 pairs, changes were 0.73 J/m² off, against 0.84 for predicting none, but changes of substrate alone were no better than predicting none, and Fe, Co and Ni on silica came out about 1 J/m² too low. So the least change is supported only for a change of metal. A single contact angle, fitted to all pairs, does better, at 0.60. Pairs that reacted in the laboratory were left out, though some are allowed here, such as Ti on MgO. The angle was not scored, and the height and the barrier are unchecked. Three pairs that were found later, on Y₂O₃ and BaTiO₃, were missed by 0.4 to 0.6 J/m², and leave those figures nearly as they are. Only 16 of the listed crystals were compared, so the rest are unchecked, as are films of Sb, Bi and compounds.", "properties": {"work of adhesion": {"bar": "missed, with an error in a change of 0.73 J/m² where at most 0.45 was allowed, and 73% of signs right where 80% were needed", "least_change_taken_as_resolved": "0.8 J/m²"}}, "failed": {"a work of adhesion's change between two substrates": "an error in a change of 0.68 J/m², against a bar of 0.45 and 0.60 for predicting no change"}}, "warnings": ["The pair was screened for reactions by a potential with no spin, which can miss this metal's."], "work_of_adhesion_J_per_m2": 1.46, "work_to_part_J_per_m2": 1.46, "work_to_part_before_sides_relax_J_per_m2": 2.12, "work_to_part_by_PET_MAD_J_per_m2": 1.08, "given_back_as_sides_relax_J_per_m2": {"film": 0.13, "ceramic": 0.54}, "contact_angle_degrees": 114, "metal_surface_energy_J_per_m2": 2.47, "ceramic_surface_energy_mean_of_both_faces_J_per_m2": 2.5, "first_layer_above_highest_ceramic_atom_angstrom": 1.44, "first_layer_to_nearest_ceramic_atom": {"Ni–Be": {"least_angstrom": 2.05, "mean_angstrom": 2.96, "film_atoms": 21, "film_atoms_near_the_least": 7, "near_means_within_angstrom": 0.35}, "Ni–O": {"least_angstrom": 1.94, "mean_angstrom": 2.56, "film_atoms": 21, "film_atoms_near_the_least": 9, "near_means_within_angstrom": 0.35}, "Ni–Al": {"least_angstrom": 2.55, "mean_angstrom": 3.17, "film_atoms": 21, "film_atoms_near_the_least": 6, "near_means_within_angstrom": 0.35}}, "in_the_top_angstrom_of_a_cell_of_the_bare_face": "2 Be and 4 O", "area_angstrom2": 113.3, "film_principal_strains": [0.0663, -0.0271], "angle_as_laid_between_film_shortest_in_plane_bond_and_face_shortest_repeat_degrees": 11.9, "k_mesh": [3, 3, 1], "electron_barrier_with_HSE06_edges_eV": 4.73, "ceramic_HSE06_gap_on_its_mesh_eV": 8.39, "barrier_range_over_the_middle_atoms_eV": 0.57, "barrier_definition": "The bulk's HSE06 conduction edge, lined up on the electrostatic potential at the slab's middle atoms, less the slab's r²SCAN+rVV10 Fermi level. The range is the span of those atoms' line-ups. That span is between single sites of a thin, relaxed slab, and isn't the mean's error. In 173 test designs the innermost atoms alone moved the mean by at most about 0.25 eV.", "bulk_HSE06_and_r2SCAN_edges_seconds_on_16_CPUs": 66, "crystals": ["BeAl₂O₄ is indexed in Pnma, with a = 9.386 Å, b = 5.464 Å, c = 4.415 Å, as DFT relaxed it. It started from the Crystallography Open Database's entry 9005861, which PET-MAD relaxed first."], "structure_relaxed_by_PET_MAD": {"cell_angstrom": [[0.0, -10.928, 0.0], [10.372, -5.464, 0.0], [0.0, 0.0, 30.295]], "elements": ["Be", "Be", "O", "O", "O", "O", "Be", "Be", "O", "O", "O", "O", "Al", "Al", "Al", "Al", "O", "O", "O", "O", "O", "O", "O", "O", "Al", "Al", "Al", "Al", "Al", "Al", "Al", "Al", "O", "O", "O", "O", "O", "O", "O", "O", "Al", "Al", "Al", "Al", "O", "O", "O", "O", "Be", "Be", "O", "O", "O", "O", "Be", "Be", "Be", "Be", "O", "O", "O", "O", "Be", "Be", "O", "O", "O", "O", "Al", "Al", "Al", "Al", "O", "O", "O", "O", "O", "O", "O", "O", "Al", "Al", "Al", "Al", "Al", "Al", "Al", "Al", "O", "O", "O", "O", "O", "O", "O", "O", "Al", "Al", "Al", "Al", "O", "O", "O", "O", "Be", "Be", "O", "O", "O", "O", "Be", "Be", "Be", "Be", "O", "O", "O", "O", "Be", "Be", "O", "O", "O", "O", "Al", "Al", "Al", "Al", "O", "O", "O", "O", "O", "O", "O", "O", "Al", "Al", "Al", "Al", "Al", "Al", "Al", "Al", "O", "O", "O", "O", "O", "O", "O", "O", "Al", "Al", "Al", "Al", "O", "O", "O", "O", "Be", "Be", "O", "O", "O", "O", "Be", "Be", "Ni", "Ni", "Ni", "Ni", "Ni", "Ni", "Ni", "Ni", "Ni", "Ni", "Ni", "Ni", "Ni", "Ni", "Ni", "Ni", "Ni", "Ni", "Ni", "Ni", "Ni", "Ni", "Ni", "Ni", "Ni", "Ni", "Ni", "Ni", "Ni", "Ni", "Ni", "Ni", "Ni", "Ni", "Ni", "Ni", "Ni", "Ni", "Ni", "Ni", "Ni", "Ni", "Ni", "Ni", "Ni", "Ni", "Ni", "Ni", "Ni", "Ni", "Ni", "Ni", "Ni", "Ni", "Ni", "Ni", "Ni", "Ni", "Ni", "Ni", "Ni", "Ni", "Ni", "Ni", "Ni", "Ni", "Ni", "Ni", "Ni", "Ni", "Ni", "Ni", "Ni", "Ni", "Ni", "Ni", "Ni", "Ni", "Ni", "Ni", "Ni", "Ni", "Ni", "Ni"], "positions_angstrom": [[5.688, -9.561, 5.5], [5.688, -4.097, 5.5], [5.55, -5.5, 5.797], [5.55, -10.964, 5.797], [5.55, -8.156, 5.797], [5.55, -13.62, 5.797], [2.838, -9.561, 6.229], [2.838, -4.097, 6.229], [1.321, -9.562, 6.188], [1.321, -4.098, 6.188], [0.779, -6.83, 6.244], [0.779, -1.366, 6.244], [9.454, -6.83, 6.787], [9.454, -12.294, 6.787], [4.436, -6.829, 6.508], [4.436, -12.293, 6.508], [7.742, -6.829, 6.742], [7.742, -12.293, 6.742], [7.751, -9.561, 6.972], [7.751, -4.097, 6.972], [3.256, -10.906, 6.949], [3.256, -5.442, 6.949], [3.257, -8.217, 6.95], [3.257, -2.753, 6.95], [1.362, -10.94, 7.374], [1.362, -5.476, 7.374], [1.362, -8.184, 7.374], [1.362, -2.72, 7.374], [6.688, -10.942, 7.411], [6.688, -5.478, 7.411], [6.688, -8.18, 7.412], [6.688, -13.644, 7.412], [9.907, -5.524, 7.964], [9.907, -10.988, 7.964], [9.907, -8.136, 7.964], [9.907, -13.6, 7.964], [5.501, -6.829, 7.986], [5.501, -12.293, 7.986], [5.523, -9.561, 8.235], [5.523, -4.097, 8.235], [8.86, -9.562, 8.574], [8.86, -15.026, 8.574], [3.729, -9.561, 8.639], [3.729, -4.097, 8.639], [1.833, -9.562, 8.664], [1.833, -4.098, 8.664], [1.53, -6.83, 8.751], [1.53, -1.366, 8.751], [10.29, -6.83, 8.95], [10.29, -12.294, 8.95], [7.495, -10.846, 9.176], [7.495, -5.382, 9.176], [7.496, -8.277, 9.176], [7.496, -13.741, 9.176], [4.797, -6.829, 9.389], [4.797, -12.293, 9.389], [6.546, -9.561, 9.554], [6.546, -4.097, 9.554], [3.835, -5.56, 9.787], [3.835, -11.024, 9.787], [3.835, -8.099, 9.787], [3.835, -2.635, 9.787], [1.147, -9.562, 10.092], [1.147, -4.098, 10.092], [9.834, -9.562, 10.186], [9.834, -15.026, 10.186], [9.558, -6.83, 10.292], [9.558, -12.294, 10.292], [7.612, -6.83, 10.375], [7.612, -12.294, 10.375], [2.409, -6.83, 10.407], [2.409, -1.366, 10.407], [5.786, -6.83, 10.731], [5.786, -12.294, 10.731], [5.902, -9.562, 10.99], [5.902, -4.098, 10.99], [1.417, -10.843, 11.11], [1.417, -5.379, 11.11], [1.417, -8.281, 11.11], [1.417, -2.817, 11.11], [9.92, -10.928, 11.482], [9.92, -5.464, 11.482], [9.92, -8.196, 11.482], [9.92, -13.66, 11.482], [4.734, -10.928, 11.482], [4.734, -5.464, 11.482], [4.734, -8.196, 11.482], [4.734, -2.732, 11.482], [8.05, -5.554, 11.876], [8.049, -11.017, 11.885], [8.052, -8.115, 11.883], [8.049, -13.569, 11.881], [3.565, -6.83, 11.957], [3.57, -12.292, 11.968], [3.679, -9.558, 12.245], [3.678, -4.102, 12.232], [7.06, -9.567, 12.57], [7.064, -4.097, 12.555], [1.844, -9.573, 12.585], [1.845, -4.085, 12.58], [10.277, -9.568, 12.703], [10.279, -15.022, 12.703], [10.004, -6.829, 12.804], [9.998, -12.296, 12.812], [8.333, -6.834, 12.87], [8.32, -12.293, 12.884], [5.644, -10.843, 13.179], [5.65, -5.366, 13.165], [5.649, -8.294, 13.176], [5.643, -13.742, 13.166], [2.892, -6.832, 13.365], [2.895, -12.284, 13.391], [4.699, -9.574, 13.574], [4.7, -4.084, 13.553], [1.928, -5.565, 13.776], [1.952, -11.006, 13.776], [1.933, -8.097, 13.788], [1.953, -2.643, 13.767], [9.604, -9.58, 14.101], [9.615, -15.025, 14.108], [7.958, -9.588, 14.246], [7.96, -15.023, 14.214], [7.669, -6.842, 14.303], [7.666, -12.295, 14.334], [5.74, -6.821, 14.349], [5.726, -12.302, 14.374], [0.554, -6.843, 14.426], [0.568, -1.362, 14.437], [3.928, -6.83, 14.643], [3.914, -12.278, 14.719], [4.009, -9.58, 14.975], [3.999, -4.076, 14.927], [9.927, -10.885, 15.15], [9.913, -5.381, 15.114], [9.918, -8.288, 15.101], [9.922, -13.728, 15.152], [8.056, -10.945, 15.6], [8.058, -5.472, 15.529], [8.074, -8.209, 15.546], [8.038, -13.68, 15.556], [2.755, -10.924, 15.528], [2.814, -5.396, 15.405], [2.819, -8.247, 15.433], [2.757, -2.724, 15.501], [6.192, -5.551, 15.908], [6.183, -10.991, 15.974], [6.22, -8.147, 15.939], [6.173, -13.61, 15.918], [1.861, -6.82, 16.079], [1.66, -1.364, 15.96], [1.74, -9.539, 16.132], [1.738, -4.109, 16.117], [5.106, -9.513, 16.477], [5.088, -4.136, 16.455], [0.029, -4.093, 16.405], [0.011, -9.58, 16.451], [8.554, -9.556, 16.78], [8.482, -15.06, 16.742], [8.169, -6.836, 16.79], [8.116, -12.345, 16.85], [6.524, -6.845, 16.881], [6.508, -12.324, 16.936], [3.801, -10.878, 17.146], [3.842, -5.445, 17.002], [3.86, -8.148, 17.048], [3.835, -2.761, 17.02], [3.068, -6.793, 17.252], [4.208, -12.299, 17.499], [6.243, -16.941, 18.979], [5.806, -14.634, 18.954], [5.531, -12.345, 19.083], [4.837, -10.086, 18.912], [4.328, -18.661, 18.9], [3.796, -16.197, 18.893], [8.66, -17.711, 18.68], [8.245, -15.309, 18.691], [7.896, -12.935, 18.799], [7.244, -10.659, 18.96], [6.69, -19.291, 18.918], [11.149, -18.455, 18.814], [10.646, -16.123, 18.86], [10.235, -13.792, 18.9], [9.822, -11.436, 18.939], [9.192, -20.087, 18.679], [3.318, -13.804, 18.898], [2.683, -11.401, 18.924], [12.537, -14.555, 18.878], [12.101, -23.153, 19.013], [11.66, -20.798, 18.81], [5.657, -18.305, 20.854], [5.182, -15.954, 20.872], [4.704, -13.643, 20.887], [4.176, -11.336, 20.866], [3.668, -8.993, 20.836], [3.234, -17.543, 20.85], [8.152, -19.066, 20.791], [7.698, -16.714, 20.801], [7.24, -14.367, 20.796], [6.789, -12.028, 20.936], [6.14, -9.722, 20.853], [10.577, -19.838, 20.742], [10.068, -17.522, 20.773], [9.619, -15.168, 20.828], [9.172, -12.81, 20.858], [8.679, -21.385, 20.842], [2.724, -15.181, 20.827], [12.557, -18.31, 20.826], [12.05, -15.967, 20.86], [11.603, -13.618, 20.882], [11.13, -22.147, 20.892], [5.123, -19.659, 22.794], [4.63, -17.318, 22.794], [4.136, -14.976, 22.794], [3.642, -12.634, 22.794], [3.148, -10.292, 22.794], [2.654, -7.951, 22.794], [7.593, -20.44, 22.794], [7.099, -18.098, 22.794], [6.605, -15.756, 22.794], [6.111, -13.415, 22.794], [5.617, -11.073, 22.794], [10.063, -21.22, 22.794], [9.569, -18.879, 22.794], [9.075, -16.537, 22.794], [8.581, -14.195, 22.794], [8.087, -11.854, 22.794], [12.532, -22.001, 22.794], [12.038, -19.659, 22.794], [11.544, -17.318, 22.794], [11.051, -14.976, 22.794], [10.557, -12.634, 22.794], [6.111, -17.058, 24.795], [5.617, -14.716, 24.795], [5.124, -12.374, 24.795], [4.63, -10.032, 24.795], [4.136, -18.619, 24.795], [3.642, -16.277, 24.795], [8.581, -17.838, 24.795], [8.087, -15.496, 24.795], [7.593, -13.155, 24.795], [7.099, -10.813, 24.795], [6.605, -19.399, 24.795], [11.051, -18.619, 24.795], [10.557, -16.277, 24.795], [10.063, -13.935, 24.795], [9.569, -11.594, 24.795], [9.075, -20.18, 24.795], [3.148, -13.935, 24.795], [2.654, -11.594, 24.795], [12.532, -14.716, 24.795], [12.038, -23.302, 24.795], [11.544, -20.96, 24.795]]}, "structure_relaxed_by_DFT": {"cell_angstrom": [[0.0, -10.928, 0.0], [10.372, -5.464, 0.0], [0.0, 0.0, 30.295]], "elements": ["Be", "Be", "O", "O", "O", "O", "Be", "Be", "O", "O", "O", "O", "Al", "Al", "Al", "Al", "O", "O", "O", "O", "O", "O", "O", "O", "Al", "Al", "Al", "Al", "Al", "Al", "Al", "Al", "O", "O", "O", "O", "O", "O", "O", "O", "Al", "Al", "Al", "Al", "O", "O", "O", "O", "Be", "Be", "O", "O", "O", "O", "Be", "Be", "Be", "Be", "O", "O", "O", "O", "Be", "Be", "O", "O", "O", "O", "Al", "Al", "Al", "Al", "O", "O", "O", "O", "O", "O", "O", "O", "Al", "Al", "Al", "Al", "Al", "Al", "Al", "Al", "O", "O", "O", "O", "O", "O", "O", "O", "Al", "Al", "Al", "Al", "O", "O", "O", "O", "Be", "Be", "O", "O", "O", "O", "Be", "Be", "Be", "Be", "O", "O", "O", "O", "Be", "Be", "O", "O", "O", "O", "Al", "Al", "Al", "Al", "O", "O", "O", "O", "O", "O", "O", "O", "Al", "Al", "Al", "Al", "Al", "Al", "Al", "Al", "O", "O", "O", "O", "O", "O", "O", "O", "Al", "Al", "Al", "Al", "O", "O", "O", "O", "Be", "Be", "O", "O", "O", "O", "Be", "Be", "Ni", "Ni", "Ni", "Ni", "Ni", "Ni", "Ni", "Ni", "Ni", "Ni", "Ni", "Ni", "Ni", "Ni", "Ni", "Ni", "Ni", "Ni", "Ni", "Ni", "Ni", "Ni", "Ni", "Ni", "Ni", "Ni", "Ni", "Ni", "Ni", "Ni", "Ni", "Ni", "Ni", "Ni", "Ni", "Ni", "Ni", "Ni", "Ni", "Ni", "Ni", "Ni", "Ni", "Ni", "Ni", "Ni", "Ni", "Ni", "Ni", "Ni", "Ni", "Ni", "Ni", "Ni", "Ni", "Ni", "Ni", "Ni", "Ni", "Ni", "Ni", "Ni", "Ni", "Ni", "Ni", "Ni", "Ni", "Ni", "Ni", "Ni", "Ni", "Ni", "Ni", "Ni", "Ni", "Ni", "Ni", "Ni", "Ni", "Ni", "Ni", "Ni", "Ni", "Ni"], "positions_angstrom": [[5.688, -9.561, 5.5], [5.688, -4.097, 5.5], [5.55, -5.5, 5.797], [5.55, -10.964, 5.797], [5.55, -8.156, 5.797], [5.55, -13.62, 5.797], [2.838, -9.561, 6.229], [2.838, -4.097, 6.229], [1.321, -9.562, 6.188], [1.321, -4.098, 6.188], [0.779, -6.83, 6.244], [0.779, -1.366, 6.244], [9.454, -6.83, 6.787], [9.454, -12.294, 6.787], [4.436, -6.829, 6.508], [4.436, -12.293, 6.508], [7.742, -6.829, 6.742], [7.742, -12.293, 6.742], [7.751, -9.561, 6.972], [7.751, -4.097, 6.972], [3.256, -10.906, 6.949], [3.256, -5.442, 6.949], [3.257, -8.217, 6.95], [3.257, -2.753, 6.95], [1.362, -10.94, 7.374], [1.362, -5.476, 7.374], [1.362, -8.184, 7.374], [1.362, -2.72, 7.374], [6.688, -10.942, 7.411], [6.688, -5.478, 7.411], [6.688, -8.18, 7.412], [6.688, -13.644, 7.412], [9.907, -5.524, 7.964], [9.907, -10.988, 7.964], [9.907, -8.136, 7.964], [9.907, -13.6, 7.964], [5.501, -6.829, 7.986], [5.501, -12.293, 7.986], [5.523, -9.561, 8.235], [5.523, -4.097, 8.235], [8.86, -9.562, 8.574], [8.86, -15.026, 8.574], [3.729, -9.561, 8.639], [3.729, -4.097, 8.639], [1.833, -9.562, 8.664], [1.833, -4.098, 8.664], [1.53, -6.83, 8.751], [1.53, -1.366, 8.751], [10.29, -6.83, 8.95], [10.29, -12.294, 8.95], [7.495, -10.846, 9.176], [7.495, -5.382, 9.176], [7.496, -8.277, 9.176], [7.496, -13.741, 9.176], [4.797, -6.829, 9.389], [4.797, -12.293, 9.389], [6.546, -9.561, 9.554], [6.546, -4.097, 9.554], [3.835, -5.56, 9.787], [3.835, -11.024, 9.787], [3.835, -8.099, 9.787], [3.835, -2.635, 9.787], [1.147, -9.562, 10.092], [1.147, -4.098, 10.092], [9.834, -9.562, 10.186], [9.834, -15.026, 10.186], [9.558, -6.83, 10.292], [9.558, -12.294, 10.292], [7.612, -6.83, 10.375], [7.612, -12.294, 10.375], [2.409, -6.83, 10.407], [2.409, -1.366, 10.407], [5.786, -6.83, 10.731], [5.786, -12.294, 10.731], [5.902, -9.562, 10.99], [5.902, -4.098, 10.99], [1.417, -10.843, 11.11], [1.417, -5.379, 11.11], [1.417, -8.281, 11.11], [1.417, -2.817, 11.11], [9.92, -10.928, 11.482], [9.92, -5.464, 11.482], [9.92, -8.196, 11.482], [9.92, -13.66, 11.482], [4.734, -10.928, 11.482], [4.734, -5.464, 11.482], [4.734, -8.196, 11.482], [4.734, -2.732, 11.482], [8.051, -5.552, 11.868], [8.049, -11.016, 11.877], [8.052, -8.117, 11.873], [8.049, -13.573, 11.872], [3.563, -6.831, 11.953], [3.567, -12.293, 11.965], [3.676, -9.558, 12.236], [3.675, -4.102, 12.222], [7.059, -9.567, 12.564], [7.064, -4.098, 12.553], [1.842, -9.575, 12.582], [1.844, -4.087, 12.578], [10.275, -9.569, 12.698], [10.278, -15.023, 12.7], [10.0, -6.83, 12.797], [9.995, -12.298, 12.804], [8.327, -6.834, 12.862], [8.315, -12.296, 12.878], [5.641, -10.846, 13.171], [5.647, -5.368, 13.157], [5.646, -8.295, 13.17], [5.64, -13.743, 13.16], [2.888, -6.834, 13.359], [2.89, -12.287, 13.387], [4.696, -9.576, 13.563], [4.696, -4.087, 13.543], [1.921, -5.568, 13.767], [1.945, -11.009, 13.77], [1.925, -8.099, 13.776], [1.945, -2.646, 13.761], [9.596, -9.584, 14.093], [9.614, -15.024, 14.107], [7.951, -9.59, 14.229], [7.959, -15.023, 14.206], [7.664, -6.842, 14.285], [7.661, -12.298, 14.32], [5.737, -6.821, 14.351], [5.723, -12.304, 14.372], [0.546, -6.844, 14.424], [0.555, -1.365, 14.433], [3.921, -6.836, 14.631], [3.906, -12.281, 14.71], [3.996, -9.586, 14.953], [3.983, -4.079, 14.905], [9.917, -10.887, 15.131], [9.91, -5.383, 15.103], [9.907, -8.291, 15.086], [9.918, -13.728, 15.142], [8.045, -10.948, 15.582], [8.057, -5.472, 15.522], [8.063, -8.211, 15.531], [8.036, -13.684, 15.553], [2.742, -10.93, 15.519], [2.804, -5.397, 15.395], [2.807, -8.254, 15.417], [2.746, -2.73, 15.496], [6.186, -5.553, 15.887], [6.168, -10.998, 15.951], [6.204, -8.14, 15.919], [6.166, -13.611, 15.899], [1.853, -6.825, 16.066], [1.648, -1.372, 15.953], [1.734, -9.544, 16.122], [1.724, -4.114, 16.111], [5.091, -9.514, 16.436], [5.07, -4.139, 16.418], [0.011, -4.094, 16.386], [0.005, -9.583, 16.45], [8.538, -9.563, 16.758], [8.488, -15.058, 16.734], [8.16, -6.842, 16.76], [8.102, -12.341, 16.839], [6.526, -6.839, 16.87], [6.5, -12.33, 16.925], [3.79, -10.889, 17.125], [3.837, -5.452, 16.97], [3.845, -8.169, 17.028], [3.826, -2.769, 16.996], [3.076, -6.798, 17.224], [4.254, -12.311, 17.439], [6.215, -16.946, 18.976], [5.814, -14.635, 18.964], [5.497, -12.345, 19.074], [4.82, -10.066, 18.915], [4.288, -18.628, 18.908], [3.781, -16.2, 18.896], [8.629, -17.731, 18.697], [8.236, -15.34, 18.712], [7.852, -12.96, 18.826], [7.222, -10.658, 18.955], [6.651, -19.295, 18.925], [11.145, -18.484, 18.797], [10.663, -16.15, 18.893], [10.233, -13.828, 18.916], [9.793, -11.48, 18.925], [9.188, -20.105, 18.705], [3.336, -13.812, 18.908], [2.724, -11.428, 18.916], [12.558, -14.567, 18.828], [12.068, -23.16, 18.984], [11.653, -20.807, 18.798], [5.68, -18.287, 20.871], [5.188, -15.943, 20.885], [4.708, -13.637, 20.908], [4.202, -11.314, 20.891], [3.69, -8.973, 20.852], [3.232, -17.528, 20.863], [8.17, -19.081, 20.807], [7.697, -16.725, 20.815], [7.226, -14.376, 20.831], [6.783, -12.028, 20.94], [6.142, -9.714, 20.863], [10.604, -19.837, 20.754], [10.096, -17.51, 20.799], [9.619, -15.173, 20.838], [9.183, -12.831, 20.872], [8.683, -21.412, 20.862], [2.72, -15.167, 20.848], [12.589, -18.287, 20.828], [12.087, -15.953, 20.862], [11.638, -13.619, 20.881], [11.128, -22.163, 20.897], [5.144, -19.643, 22.829], [4.65, -17.301, 22.829], [4.156, -14.96, 22.829], [3.662, -12.618, 22.829], [3.168, -10.276, 22.829], [2.674, -7.934, 22.829], [7.614, -20.424, 22.829], [7.12, -18.082, 22.829], [6.626, -15.74, 22.829], [6.132, -13.398, 22.829], [5.638, -11.057, 22.829], [10.083, -21.204, 22.829], [9.589, -18.862, 22.829], [9.095, -16.521, 22.829], [8.601, -14.179, 22.829], [8.107, -11.837, 22.829], [12.553, -21.985, 22.829], [12.059, -19.643, 22.829], [11.565, -17.301, 22.829], [11.071, -14.96, 22.829], [10.577, -12.618, 22.829], [6.132, -17.041, 24.83], [5.638, -14.7, 24.83], [5.144, -12.358, 24.83], [4.65, -10.016, 24.83], [4.156, -18.602, 24.83], [3.662, -16.261, 24.83], [8.601, -17.822, 24.83], [8.107, -15.48, 24.83], [7.614, -13.138, 24.83], [7.12, -10.797, 24.83], [6.626, -19.383, 24.83], [11.071, -18.602, 24.83], [10.577, -16.261, 24.83], [10.083, -13.919, 24.83], [9.589, -11.577, 24.83], [9.095, -20.163, 24.83], [3.168, -13.919, 24.83], [2.674, -11.577, 24.83], [12.553, -14.7, 24.83], [12.059, -23.286, 24.83], [11.565, -20.944, 24.83]]}, "run_times": ["search of a film's placings with PET-MAD (252 atoms): 352 s on 16 vCPUs (AMD EPYC).", "r²SCAN+rVV10 relaxation of a slab (252 atoms): 667 s on 60 vCPUs (AMD EPYC).", "r²SCAN+rVV10 relaxation of a slab, 4 runs (84 to 168 atoms): 213 to 1,423 s each on 16 vCPUs (AMD EPYC, Intel Xeon).", "r²SCAN+rVV10 levels of a slab (252 atoms): 356 s on 60 vCPUs (AMD EPYC)."]}